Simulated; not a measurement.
{"material": "amorphous Ge₅₀Si₈Se₄₂", "nominal_atomic_percent": {"Ge": 50.0, "Se": 42.0, "Si": 8.0}, "how_its_cells_were_made": "A learned potential (a NEP) cooled 6 melts of about 100 atoms (starting temperature 1200 K) at 0.7 K/ps, under 0.3 GPa, and another, PET-MAD, annealed them. VASP, in r²SCAN+rVV10 without spin, then relaxed each glass's atoms and volume at 0 K. The melts were cooled under a load, which was chosen to bring six trial glasses near their measured densities. So fast a quench leaves more disorder than a real glass has, and the composition may really crystallise or unmix.", "cell": "Number 3 of 6. One cell's values scatter about the glass's.", "atoms_in_the_cell": {"Ge": 50, "Se": 42, "Si": 8}, "structure": {"method": "A learned potential's quench, last relaxed in r²SCAN+rVV10 by our DFT code.", "cubic_cell_side_angstrom": 13.644, "positions_angstrom": {"Ge": [[12.85, 8.99, 1.68], [10.05, 2.98, 6.7], [13.31, 4.01, 12.13], [1.16, 8.71, 3.54], [1.13, 0.88, 10.1], [6.8, 11.07, 8.16], [2.51, 4.76, 0.14], [2.2, 8.0, 7.65], [4.27, 6.81, 4.58], [5.23, 7.69, 2.45], [2.86, 12.98, 3.84], [7.92, 0.44, 2.67], [12.74, 12.84, 8.85], [12.78, 2.48, 10.25], [13.12, 10.66, 7.62], [13.53, 2.13, 2.13], [6.62, 2.24, 1.56], [8.1, 7.16, 9.01], [5.79, 10.93, 4.64], [1.0, 1.29, 4.33], [12.43, 4.32, 2.36], [8.82, 9.93, 2.06], [5.58, 4.82, 8.9], [6.33, 7.1, 6.11], [1.36, 5.75, 11.62], [13.48, 7.64, 11.18], [8.27, 12.16, 1.15], [1.28, 3.65, 5.37], [0.59, 4.31, 7.63], [1.59, 10.07, 8.79], [3.1, 2.59, 10.31], [11.97, 3.58, 8.22], [3.62, 6.35, 8.91], [9.29, 5.05, 13.12], [3.35, 9.33, 2.25], [9.7, 0.45, 6.71], [12.2, 7.42, 13.3], [8.62, 8.22, 0.37], [5.6, 6.85, 12.25], [4.41, 1.52, 0.45], [11.74, 5.02, 0.08], [7.1, 9.03, 3.58], [0.35, 13.35, 12.25], [0.18, 6.67, 7.38], [9.9, 1.86, 2.26], [2.04, 4.65, 9.59], [12.02, 12.54, 4.04], [2.82, 8.75, 5.46], [3.5, 11.21, 5.72], [7.42, 12.88, 4.76]], "Se": [[4.86, 11.74, 9.53], [4.71, 11.38, 2.46], [13.61, 11.14, 0.88], [7.28, 0.52, 6.76], [6.64, 3.71, 3.54], [8.11, 10.42, 10.21], [10.95, 9.56, 3.12], [8.81, 2.76, 8.87], [3.2, 2.76, 2.29], [8.66, 2.65, 0.25], [7.37, 5.23, 7.3], [0.98, 2.42, 13.55], [3.68, 4.43, 5.55], [3.98, 7.77, 10.79], [10.22, 8.3, 12.28], [9.87, 12.08, 13.02], [6.55, 8.85, 13.01], [4.25, 3.44, 12.37], [6.35, 12.02, 13.37], [5.05, 5.85, 0.76], [5.06, 2.51, 8.87], [8.37, 7.66, 5.04], [2.92, 8.82, 13.62], [12.55, 0.91, 5.48], [2.02, 0.19, 7.86], [10.44, 3.75, 3.56], [10.17, 12.81, 8.75], [11.76, 0.69, 1.42], [2.69, 12.49, 12.62], [7.02, 5.45, 10.84], [1.84, 6.38, 2.79], [10.85, 5.53, 9.32], [12.6, 11.4, 10.99], [11.23, 9.15, 8.15], [4.56, 0.79, 5.04], [9.75, 12.04, 5.34], [6.04, 8.45, 8.1], [13.59, 10.86, 5.28], [7.48, 0.47, 10.85], [8.73, 6.22, 1.57], [12.68, 6.97, 5.26], [11.14, 1.31, 11.59]], "Si": [[0.18, 5.4, 4.03], [4.62, 2.84, 4.04], [1.63, 10.56, 13.01], [9.53, 0.98, 10.05], [0.69, 9.86, 10.99], [3.11, 11.8, 8.09], [12.27, 7.32, 9.08], [7.96, 12.08, 11.74]]}}, "density": {"method": "The volume that VASP's r²SCAN+rVV10 gave after the learned potential's quench.", "known_error": "It was about 4% under the measured density in 32 chalcogenide glasses and films.", "g_per_cm3": 4.69}, "thermal_conductivity": {"method": "Calculated by the harmonic theory of Allen and Feldman, in r²SCAN+rVV10 without spin, by our plane-wave PAW DFT code. That relaxed the cell's atoms again at its volume, to 0.003 eV/Å, and found its force constants by perturbation theory, at 300 eV and Γ. They were interpolated to 4×4×4 wavevectors. The long-ranged forces of the Born charges are left out in this cell, where the filled and empty levels at that k-point, which may be a defect's, lie within 0.5 eV, and the levels there are smeared by 0.05 eV. A mode's diffusivity sums its couplings to the others by the heat flux, and we gave that sum's delta function a Gaussian's standard deviation of 0.47 meV, which is four spacings of the lower half of the modes. The modes have Bose–Einstein statistics, and the structure is frozen at every temperature. Anharmonicity, the long free paths of sound waves, any electrons' heat and a film's interfaces are left out.", "known_error": "It usually reads low, and it failed its check on changes. For about 35 chalcogenide glasses and films at room temperature, it gave a median of about 0.75 of the measured value, and 0.6 to 1.15 for eight in ten. Most bulk selenides read about 0.7, as did Ge₂Sb₂Te₅, the best-measured film, while one laboratory's films and two Te-rich glasses mostly read high. It followed the changes among bulk Ge–Ga–Se glasses, but among like tellurides it did worse than assuming none. Other temperatures are unchecked, and many such glasses soften or crystallise below 600 K.", "at_300_k_w_per_m_k": 0.224, "along_x_y_and_z_at_300_k_w_per_m_k": [0.209, 0.224, 0.239], "by_temperature_w_per_m_k": {"100 K": 0.196, "150 K": 0.212, "200 K": 0.219, "250 K": 0.222, "300 K": 0.224, "400 K": 0.226, "500 K": 0.227, "600 K": 0.228}}, "run_times": ["r²SCAN+rVV10 relaxation, perturbation theory and Allen–Feldman sums in our DFT code (100 atoms): 736 s on 16 vCPUs (AMD EPYC)."]}